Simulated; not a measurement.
{"formula": "C19H15NOS2", "space_group": "P2_1", "property": "Bader charges", "method": {"name": "r²SCAN+rVV10, with Bader's analysis of the density", "program": "our DFT code", "known_error": "In our tests on over 100 crystals, our DFT code's and VASP's mean charges of an element differed by 0.01 e in the median, and by about 0.3 e at most, in perchlorates, where our DFT code's match a calculation with all the electrons."}, "notes": ["Sites are numbered by element in the order of the structure's list, and are given only where an element's atoms differ by 0.05 e or more.", "A Bader charge is not an oxidation state: in a salt it's usually smaller, and in an alloy it also counts how the atoms share the space.", "Our own script averages the atoms' charges, and gives any maximum of the density on a bond between two like atoms of a non-metal or metalloid to those atoms.", "The remaining notes are on the crystal's structure and ground state.", "In a crystal of molecules, the gap in r²SCAN+rVV10 was typically 35 to 45% narrower than by G₀W₀ in our tests."], "structure": {"cell": {"a": 8.339, "b": 8.166, "c": 11.984, "beta": 109.04}, "sites": [["C", "2a", 0.0209, 0, 0.1192], ["C", "2a", 0.0342, 0.0575, 0.2444], ["C", "2a", 0.0422, 0.7284, 0.756], ["C", "2a", 0.0478, 0.4207, 0.7116], ["C", "2a", 0.084, 0.4012, 0.6078], ["C", "2a", 0.0859, 0.2963, 0.7959], ["C", "2a", 0.1592, 0.2551, 0.5901], ["C", "2a", 0.1574, 0.1496, 0.7793], ["C", "2a", 0.1931, 0.1309, 0.6743], ["C", "2a", 0.227, 0.7337, 0.8263], ["C", "2a", 0.299, 0.789, 0.9398], ["C", "2a", 0.3191, 0.8589, 0.3401], ["C", "2a", 0.3166, 0.7644, 0.4367], ["C", "2a", 0.3584, 0.7865, 0.2469], ["C", "2a", 0.3496, 0.5975, 0.438], ["C", "2a", 0.3878, 0.619, 0.2474], ["C", "2a", 0.3828, 0.5245, 0.3428], ["C", "2a", 0.4578, 0.2203, 0.1029], ["C", "2a", 0.4786, 0.7817, 0.9804], ["H", "2a", 0.0256, 0.3154, 0.2061], ["H", "2a", 0.0203, 0.7658, 0.6646], ["H", "2a", 0.0548, 0.4974, 0.5415], ["H", "2a", 0.0524, 0.2721, 0.9646], ["H", "2a", 0.1939, 0.2372, 0.5114], ["H", "2a", 0.1876, 0.0551, 0.8462], ["H", "2a", 0.2231, 0.8381, 0.99], ["H", "2a", 0.2518, 0.0183, 0.6591], ["H", "2a", 0.2871, 0.8216, 0.5092], ["H", "2a", 0.3647, 0.8626, 0.1745], ["H", "2a", 0.3485, 0.5241, 0.5132], ["H", "2a", 0.3277, 0.1976, 0.0971], ["H", "2a", 0.4068, 0.3939, 0.3436], ["H", "2a", 0.4162, 0.5627, 0.1739], ["H", "2a", 0.442, 0.3206, 0.9328], ["O", "2a", 0.0648, 0.0765, 0.0459], ["N", "2a", 0.0441, 0.3467, 0.8946], ["S", "2a", 0.2643, 0.0698, 0.3321], ["S", "2a", 0.3828, 0.6707, 0.7699]], "relaxed_in": "r²SCAN+rVV10", "starting_structure": "a measured one from the Crystallography Open Database"}, "values": {"mean_charges_e": {"C": 0.05, "H": 0.1, "O": -1.27, "N": -1.35, "S": 0.13}, "charges_of_unlike_sites_e": {"C1": 1.54, "C2": -0.05, "C3": 0.05, "C4": -0.01, "C5": -0.03, "C6": 0.35, "C7": -0.04, "C8": 0.0, "C9": -0.03, "C10": -0.25, "C11": -0.02, "C12": -0.16, "C13": -0.01, "C14": -0.02, "C15": -0.04, "C16": -0.03, "C17": -0.04, "C18": -0.29, "C19": -0.01, "H1": 0.06, "H2": 0.04, "H3": 0.06, "H4": 0.52, "H5": 0.06, "H6": 0.09, "H7": 0.07, "H8": 0.05, "H9": 0.06, "H10": 0.06, "H11": 0.06, "H12": 0.13, "H13": 0.06, "H14": 0.07, "H15": 0.08, "S1": 0.02, "S2": 0.23}, "mean_basin_volumes_Å3": {"C": 10.6, "H": 6.4, "O": 18.3, "N": 14.5, "S": 25.1}}, "ground_state": {"method": "r²SCAN+rVV10", "program": "our DFT code", "energy_above_hull_meV_per_atom": 183, "magnetic_order": "none"}, "notes_on_the_results": {"notes": ["The remaining notes are on the crystal's structure and ground state.", "Its volume ends 5% smaller than in the measured structure from which it began. The calculation leaves out thermal and zero-point expansion."]}, "run_times": {"this_property": ["Our DFT code, r²SCAN+rVV10 single point with Bader charges (76 atoms, 60 k-points): 36 s on 16 vCPUs (AMD EPYC)."]}}